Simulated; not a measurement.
{"formula": "Zr3Au2Al7", "space_group": "R-3m", "property": "Mössbauer parameters", "of": {"nucleus": "197Au"}, "method": {"name": "r²SCAN", "program": "dft", "known_error": "Those of linear gold(I) were 11 to 38% too small, and those of square-planar gold(III) up to 1.9 mm/s off, most of all where the measured one is near zero."}, "notes": ["Spin–orbit coupling is left out, which can move the gradients at and beside Au. In our tests it moved some heavy elements' by next to nothing, and Bi's in Bi₂Se₃ by over half.", "The line was fitted to shifts from −1.47 to +2.45 mm/s, so one outside that range may be further off."], "structure": {"cell": {"a": 5.351, "c": 25.277}, "sites": [["Zr", "3a", 0, 0, 0], ["Zr", "6c", 0, 0, 0.1429], ["Au", "6c", 0, 0, 0.3345], ["Al", "3b", 0, 0, 0.5], ["Al", "18h", 0.1634, 0.8366, 0.2484]], "relaxed_in": "r²SCAN", "starting_structure": "a calculated one from the Alexandria database"}, "values": {"sites": {"Au": {"isomer_shift_mm_per_s": null, "quadrupole_splitting_mm_per_s": -1.05, "Vzz_1e21_V_per_m2": -9.93, "asymmetry": 0, "Vzz_axis": "along c"}}}, "ground_state": {"method": "r²SCAN", "program": "dft", "energy_above_hull_meV_per_atom": 81, "magnetic_order": "none"}, "notes_on_the_results": {"notes": ["The parameters are for atoms at rest. Velocities are for the γ ray of 77.3 keV. The splitting has the sign of eQVzz, for the ground level's tabulated quadrupole moment Q of +547 mb (Stone, IAEA, INDC(NDS)-0833, 2021).", "At Au the isomer shift comes out as +4.22 mm/s.", "By Löwdin's projections in the DFT code, Au's d orbitals hold 9.57 electrons, and dxy + dx²−y² − (dxz + dyz)/2 − dz² is +0.05, with z along the axis of Vzz. These counts move charge from anions to cations, so they compare only between sites with like neighbours, and to about 0.03 electron. A positive imbalance makes Vzz more positive, but uneven p orbitals, which aren't counted, often outweigh it.", "The isomer shift is against a source in Pt, from the density at the nucleus by a straight line that is fitted to the measured shifts of 12 sites. It misses those by nearly a fifth of their range, so the shift isn't given as a value."]}, "run_times": {"this_property": ["r²SCAN single point with electric field gradients (12 atoms, 864 k-points): 22 s on 4 vCPUs (Intel Xeon).", "r²SCAN single point with electric field gradients on a coarser k-mesh as a check (12 atoms, 500 k-points): 33 s on 4 vCPUs (Intel Xeon).", "r²SCAN single point (12 atoms, 500 k-points): 25 s on 4 vCPUs (Intel Xeon).", "Together these used 5.3 vCPU-minutes."]}}